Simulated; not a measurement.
{"formula": "Fr2RbLuF6", "space_group": "Fm-3m", "property": "band gap", "method": {"name": "HSE06, without phonons or spin–orbit coupling, but for the values that name the coupling", "program": "dft"}, "notes": ["The change that spin–orbit coupling makes to the gap is from HSE06 made self-consistent with it.", "The remaining notes are on the crystal's structure and ground state.", "Nearly all the compounds of Fr from which the hull is built are copies of like elements' compounds, so a missing competing phase is likelier than usual.", "r²SCAN puts Lu's filled 4f levels above fluorine's 2p band, so a fluoride's gap can be too narrow in r²SCAN. In our tests two Lu fluorides' gaps lay 1.2 to 1.3 eV under those with Y in place of Lu, against 0.2 to 0.3 in HSE06."], "values": {"band_gap_eV": 7.77, "gap_type": "indirect, but nearly direct", "valence_top_at": "X", "conduction_bottom_at": "Γ", "least_direct_gap_eV": 7.79, "least_direct_gap_at": "Γ", "band_gap_with_spin_orbit_eV": 7.56, "gap_type_with_spin_orbit": "indirect", "least_direct_gap_with_spin_orbit_eV": 7.61}, "structure": {"cell": {"a": 9.632}, "sites": [["Fr", "8c", 0.25, 0.25, 0.25], ["Rb", "4a", 0, 0, 0], ["Lu", "4b", 0.5, 0.5, 0.5], ["F", "24e", 0.2789, 0, 0]], "relaxed_in": "r²SCAN", "starting_structure": "a guess, made by putting other elements into another crystal's structure, with its cell estimated from like compounds, by learned potentials and a fit to DFT's volumes"}, "ground_state": {"method": "r²SCAN", "program": "dft", "energy_above_hull_meV_per_atom": 0, "band_gap_eV": 5.66, "band_gap_with_spin_orbit_eV": 5.02, "magnetic_order": "none"}, "notes_on_the_results": {"on_the_method": {"known_error": "In our tests on 19 halides to which it gave over 6 eV, HSE06 was 2 eV narrower than the measured gap on average."}}, "run_times": {"this_property": ["HSE06 single point with band energies (10 atoms, 3×3×3 k-mesh, bands at 3 k-points): 19 s on 16 vCPUs (Intel Xeon).", "HSE06 single point (10 atoms, 16 k-points): 9 s on 16 vCPUs (Intel Xeon).", "HSE06+SOC single point (10 atoms, 16 k-points): 66 s on 32 vCPUs (Intel Xeon).", "Together these used 43 vCPU-minutes."]}}